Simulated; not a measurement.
{"formula": "Y2MnFeO6", "space_group": "P2_1/c", "property": "band gap", "method": {"name": "HSE06, without phonons or spin–orbit coupling", "program": "dft", "known_error": "In our tests on 44 magnetic insulators of 3d metals, HSE06 missed the measured gap, mostly an edge of absorption, by 0.7 eV on average, and was usually too wide."}, "notes": ["Coordinates of k are in the reciprocal axes of the conventional cell.", "The remaining notes are on the crystal's structure and ground state.", "r²SCAN+U can choose the wrong magnetic order, or give one to a crystal that really has none."], "values": {"band_gap_eV": 2.27, "gap_type": "indirect", "valence_top_at": "zone-boundary point k = (0.5, 0, −0.5)", "conduction_bottom_at": "zone-boundary point k = (0.5, 0.5, 0)", "least_direct_gap_eV": 2.65, "least_direct_gap_at": "zone-boundary point k = (0.5, 0, −0.5)", "sizes_of_the_largest_moments_within_atomic_spheres_μB": {"Fe": 3.95, "Mn": 3.29}}, "structure": {"cell": {"a": 5.284, "b": 5.718, "c": 9.114, "beta": 124.88}, "sites": [["Y", "4e", 0.2706, 0.0765, 0.751], ["Mn", "2a", 0, 0, 0], ["Fe", "2d", 0.5, 0, 0.5], ["O", "4e", 0.1308, 0.0388, 0.2431], ["O", "4e", 0.2563, 0.6813, 0.0589], ["O", "4e", 0.3597, 0.187, 0.0537]], "relaxed_in": "r²SCAN+U (U = 1.7 eV on Mn and 2.5 eV on Fe)", "starting_structure": "a calculated one from the Materials Project"}, "ground_state": {"method": "r²SCAN+U", "program": "dft", "energy_above_hull_meV_per_atom": 20, "band_gap_eV": 0.96, "magnetic_order": "antiferromagnetic"}, "run_times": {"this_property": ["HSE06 single point with band energies (20 atoms, 36 k-points, bands at 7 k-points, spin-polarised): 1.8 min on 16 vCPUs (Intel Xeon)."]}}